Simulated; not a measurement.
{"formula": "Ag3NbS4", "space_group": "P-43m", "property": "self-trapping of a carrier as a small polaron", "of": {"carrier": "hole"}, "method": {"name": "r²SCAN+rVV10 supercell at one k-point, searched from several distortions in PBEsol, with the carrier's self-interaction avoided by taking its energy from an orbital of the distorted, neutral cell and its forces from a run with a twentieth of it", "program": "VASP 6.6.1, with our DFT code for the permittivities", "known_error": "In 34 cases in oxides and halides, of which only three were free holes, it agreed with measurement on whether a carrier traps itself."}, "notes": ["A starting distortion around a single atom was calculated for S and Ag, and for no other element.", "The remaining notes are on the crystal's structure and ground state.", "r²SCAN+rVV10 puts Cu's and Ag's filled d levels too high, so such a compound's gap is typically 0.6 to 1.1 eV too narrow, and can close."], "values": {"trapping_energy_eV": 0.0}, "structure": {"cell": {"a": 5.988}, "sites": [["Ag", "3c", 0, 0.5, 0.5], ["Nb", "1b", 0.5, 0.5, 0.5], ["S", "4e", 0.2741, 0.2741, 0.2741]], "relaxed_in": "r²SCAN+rVV10", "starting_structure": "a calculated one, made by putting other elements into a structure from the Materials Project or the Crystallography Open Database and relaxing it with the learned potential PET-OMat"}, "ground_state": {"method": "r²SCAN+rVV10", "program": "our DFT code", "energy_above_hull_meV_per_atom": 41, "magnetic_order": "none"}, "notes_on_the_results": {"notes": ["The supercell has 48 atoms, and its images lie 10.4 Å apart. In that cell, at one mean-value k-point, away from Γ, VASP relaxed three starting distortions with PBEsol, in which none bound the hole, and then the likeliest of them with r²SCAN+rVV10. In r²SCAN+rVV10, at that k-point, the undistorted cell's highest filled orbital is 51% on S and 49% on Ag, counting only what lies within spheres about the atoms.", "No self-trapped hole was found. From the likeliest starting structure it spread too far to count as localised in both functionals, even when the forces that it exerts on the atoms were artificially increased. So the trapping energy is given as 0. A large polaron, wider than the cell, isn't ruled out."]}, "run_times": {"this_property": ["Our DFT code, r²SCAN single point, 2 runs (8 atoms): 8 s (54 k-points) and 12 s (256 k-points) on 4 vCPUs (AMD EPYC).", "Our DFT code, r²SCAN single point with band energies, 2 runs (8 atoms, 54 k-points): 11 s (bands at 19 k-points) and 13 s (bands at 13 k-points) on 4 vCPUs (AMD EPYC).", "Our DFT code, r²SCAN DFPT Γ-point phonons, permittivity and Born charges with their ground state (8 atoms, 5×5×5 k-mesh, further k-points of its own for the field's response): 26 s on 16 vCPUs (AMD EPYC).", "pydefect, finite-size charge corrections: 2 s on 4 vCPUs (AMD EPYC)."]}}